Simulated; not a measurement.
{"formula": "Ni3InTe2", "space_group": "I4/mmm", "property": "plasma frequency and Fermi velocity", "method": {"name": "r²SCAN", "program": "The DFT code and BoltzTraP2 26.3.1", "known_error": "In our tests on 28 metals, its plasma frequencies missed the measured ones by 13% in the median and were mostly too high, most of all in the magnets Fe and FeSn, at 1.7 and 2.6 times the measured."}, "notes": ["BoltzTraP2 interpolated the bands from 180 irreducible k-points. The sums over the Fermi surface are at 300 K, without spin–orbit coupling. The plasma frequency is Drude's, unscreened. All electrons are taken to have one mean free path λ, which isn't calculated. Correlations that make electrons heavier are left out.", "These are the figures of the magnetic order that is given, and can change much with that order."], "caution": "The crystal's structure or ground state is in some doubt; see the notes after the results.", "structure": {"cell": {"a": 3.767, "c": 16.502}, "sites": [["Ni", "2a", 0, 0, 0], ["Ni", "4d", 0, 0.5, 0.25], ["In", "2b", 0, 0, 0.5], ["Te", "4e", 0, 0, 0.1504]], "relaxed_in": "r²SCAN", "starting_structure": "a calculated one from the Alexandria database"}, "values": {"plasma_frequency_eV": 4.2, "rms_fermi_velocity_1e5_m_per_s": 5.42, "resistivity_times_mean_free_path_1e-16_ohm_m2": 16.1, "lowest_plasma_frequency_eV": 2.94, "highest_plasma_frequency_eV": 4.7, "resistivity_times_mean_free_path_along_best_axis_1e-16_ohm_m2": 12.8, "resistivity_times_mean_free_path_along_worst_axis_1e-16_ohm_m2": 32.9, "spin_polarisation_of_current_percent": 31}, "ground_state": {"method": "r²SCAN", "program": "dft", "energy_above_hull_meV_per_atom": 91, "magnetic_order": "ferromagnetic", "kind_of_order_is_decided_in_this_method": false}, "notes_on_the_results": {"notes": ["The plasma frequency is 4.70 eV in the ab plane and 2.94 along c, with a root mean square of 4.20.", "The resistivity times λ is 12.8 × 10⁻¹⁶ Ω m² in the ab plane and 32.9 along c, with a harmonic mean of 16.1.", "The mean plasma frequency is 3.40 eV for the majority spin and 2.46 eV for the minority spin, which add in squares. In these sums the two spins have 0.23 and 0.22 states per eV and atom, with root-mean-square velocities of 6.15 and 4.54 × 10⁵ m/s. With one relaxation time, the current's spin polarisation is 31%, in favour of the majority spin.", "The remaining notes are on the crystal's structure and ground state.", "The magnetic order is undecided, since the lowest states are too close to rank with confidence. DFT often gives a metal weak moments that the real one lacks, so this one's may not be real."]}, "run_times": {"this_property": ["r²SCAN single point with band energies (6 atoms, 784 k-points, bands at 65 k-points, spin-polarised): 28 s on 4 vCPUs (AMD EPYC).", "r²SCAN single point with band energies, 2 runs (6 atoms, 784 k-points, spin-polarised): 12 s (bands at 180 k-points) and 34 s (bands at 320 k-points) on 16 vCPUs (AMD EPYC).", "BoltzTraP2, band interpolation and Boltzmann transport, 2 runs (6 atoms, 11 bands): 8 s (65 irreducible k-points) and 10 s (180 irreducible k-points) on 4 vCPUs (AMD EPYC).", "Together these used 15 vCPU-minutes."]}}